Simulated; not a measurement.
{"molecule": "RuO2I2", "what": "The cross section and rate for the ionisation of diiododioxoruthenium by electrons, with its polarisability, in the gas", "formula": "I2O2Ru", "about": "Each species is calculated as one molecule in vacuum, in its lowest form found. Molecules are chosen to fill series, and some have never been made.", "series": ["The ions of MO2I2, in the gas", "The ions of RuO2X2, in the gas", "The ions of RuOₙI2, in the gas", "The ions of RuO2Iₙ, in the gas"], "method": {"structure": "The lowest form found of the neutral, a singlet, from starts that the learned potential OrbMol-v2 proposed. It was relaxed in ωB97X-D3(BJ), in PySCF.", "cross_section": "The binary-encounter-Bethe (BEB) model of Kim and Rudd (Phys. Rev. A 50, 3954), a formula with no fitted constant, on the binding and kinetic energies of Hartree–Fock orbitals from PySCF 2.15.1. Those are in def2-TZVP. The level with the largest share (61%) of the orbital that ωB97X-D3(BJ)'s ion lacks is moved to ωB97M-V's vertical ionisation energy, as is any that lies above that, and the others keep Hartree–Fock's energies, which are often too deep. The rates depend strongly on those levels, so they're rougher than the peak. It's the total over all the ions that a collision gives, but leaves out excitation followed by autoionisation. Orbitals of like energies are listed together. Atoms beyond Ne have that basis uncontracted, and SBKJC core potentials, after Huo and Kim (Chem. Phys. Lett. 319, 576). Ionisation from those cores is left out.", "on_G₀W₀'s_levels": "The same sum, on ωB97X-D3(BJ)'s orbitals in that basis, with their binding energies from PySCF's G₀W₀ (density-fitted, by analytic continuation), and with no level moved. Each estimates a band of the photoelectron spectrum, without spin–orbit coupling, though beyond about 20 eV a real band often breaks up into satellites. Levels that DFT puts deeper than 40 eV only keep DFT's energies, and are marked so. A level's make-up is Löwdin's, in the free atoms' orbitals.", "dipole_and_polarisability": "ωB97M-V without its VV10 term, in PySCF, with all electrons in x2c-TZVPPall and diffuse functions. The polarisability is the electronic part alone, from the dipole in small static fields."}, "checks_against_measurements": ["On 1 measured peak cross section of a transition metal's compound, BEB on Hartree–Fock's levels is off by 0.30 Å² (2.0%), but that is too few to judge. BEB on G₀W₀'s levels is off by 9.7%.", "The rates, and the cross sections away from the peak, aren't checked.", "On 23 measured first photoelectron bands of transition metals' compounds (mostly closed shells), G₀W₀ is off by a mean of 0.25 eV (2.6%) and at most 0.7 eV, which passes the limit of 5% that was set beforehand. Their deeper levels aren't checked.", "On 16 measured polarisabilities (of hydrides, halides, three metallocenes and OsO4), ωB97M-V is off by a mean of 0.31 Å³ (3.6%), which passes the limit of 6% that was set beforehand, as do its trends. It had no case like this one, so this counts as unchecked."], "doubts": ["Some of these results are doubtful; see the notes after them."], "vertical_ionisation_energy_eV": {"ωB97M-V": 9.53, "PBE0-D3(BJ)": 9.36, "r²SCAN-D4": 8.96, "B2GP-PLYP-D3(BJ)": 10.21, "CCSD(T)": 9.46}, "Hartree–Fock_orbitals_[binding_eV,kinetic_eV,electrons]": [[10.1, 17.6, 2, "moved to the ionisation energy"], [10.6, 15.8, 2], [11.0, 25.2, 2], [11.3, 15.8, 2], [12.8, 21.2, 2], [13.0, 37.1, 2], [14.2, 58.5, 2], [14.9, 67.8, 2], [15.6, 53.7, 2], [17.7, 55.4, 2], [17.7, 66.3, 2], [18.7, 63.4, 2], [19.4, 64.2, 2], [24.7, 12.6, 2], [25.2, 11.1, 2], [35.4, 85.8, 2], [36.6, 81.7, 2], [66.2, 60.2, 6], [93.7, 37.6, 2], [562.5, 794.7, 4]], "BEB_cross_section_Å²": {"10 eV": 0.0949, "12 eV": 0.965, "15 eV": 3.11, "20 eV": 6.63, "30 eV": 11.3, "50 eV": 14.9, "70 eV": 15.4, "100 eV": 14.9, "200 eV": 11.8, "500 eV": 6.94, "1000 eV": 4.22}, "its_peak": {"eV": 70, "Å²": 15.4}, "BEB_rate_coefficient_for_Maxwellian_electrons_m³_per_s": {"kT = 2 eV": {"value": 5.1e-16, "with_the_methods'_highest_and_lowest_ionisation_energies": [4.3e-16, 6.1e-16]}, "kT = 3 eV": {"value": 4e-15, "with_the_methods'_highest_and_lowest_ionisation_energies": [3.6e-15, 4.4e-15]}, "kT = 5 eV": {"value": 2.4e-14, "with_the_methods'_highest_and_lowest_ionisation_energies": [2.3e-14, 2.6e-14]}, "kT = 10 eV": {"value": 1.2e-13, "with_the_methods'_highest_and_lowest_ionisation_energies": [1.1e-13, 1.2e-13]}}, "on_G₀W₀'s_levels": {"G₀W₀_levels_[binding_eV,kinetic_eV,electrons,make-up]": [[9.6, 18.2, 2, "94% I 5p"], [9.7, 38.2, 2, "66% I 5p, 24% Ru 4d"], [10.1, 16.8, 2, "95% I 5p"], [10.6, 18.4, 2, "90% I 5p"], [12.0, 30.8, 2, "57% I 5p, 22% O 2p"], [12.2, 38.6, 4, "46% I 5p, 38% O 2p"], [12.6, 67.6, 2, "94% O 2p"], [14.0, 56.1, 2, "46% Ru 4d, 42% O 2p"], [14.1, 61.9, 2, "57% Ru 4d, 35% O 2p"], [15.7, 58.1, 2, "51% Ru 4d, 47% O 2p"], [16.0, 64.5, 2, "50% O 2p, 41% Ru 4d"], [16.4, 65.9, 2, "52% O 2p, 36% Ru 4d"], [21.4, 12.7, 2, "94% I 5s"], [21.8, 11.2, 2, "88% I 5s"], [29.1, 87.2, 2, "88% O 2s"], [30.0, 83.0, 2, "79% O 2s"], [57.5, 60.7, 4, "98% Ru 4p", "DFT's"], [59.2, 59.5, 2, "95% Ru 4p", "DFT's"], [81.5, 37.6, 2, "96% Ru 4s", "DFT's"], [525.6, 793.9, 4, "100% O 1s", "DFT's"]], "BEB_cross_section_Å²": {"10 eV": 0.112, "12 eV": 1.36, "15 eV": 4.08, "20 eV": 8.26, "30 eV": 13.6, "50 eV": 17.4, "70 eV": 18.0, "100 eV": 17.2, "200 eV": 13.5, "500 eV": 7.94, "1000 eV": 4.81}, "its_peak": {"eV": 68, "Å²": 18.0}, "BEB_rate_coefficient_for_Maxwellian_electrons_m³_per_s": {"kT = 2 eV": 6.9e-16, "kT = 3 eV": 5.2e-15, "kT = 5 eV": 3.1e-14, "kT = 10 eV": 1.4e-13}, "agreement": "Its first level, at 9.62 eV, is 1% below ωB97M-V's vertical ionisation energy without its spin–orbit shift. Its peak is 16% above that on Hartree–Fock's levels, and its rate at kT = 3 eV is 31% above theirs."}, "in_ωB97M-V": {"dipole_moment_D": 0.52, "mean_polarisability_Å³": 16.6}, "atoms_in_ωB97X-D3(BJ)_Å": "Ru 0.000 0.000 0.000; O 0.626 -1.393 -0.604; O -1.534 0.436 0.394; I 0.970 1.889 -1.374; I 1.474 0.674 1.942", "notes_on_the_results": {"doubts": ["The double hybrid lies 0.68 eV outside the other functionals' range for the vertical ionisation energy. Either side may be wrong, as where one determinant describes a species badly.", "In the reference determinant of B2GP-PLYP-D3(BJ), RuO2I2⁺ at the neutral's structure is a mixture of spins (⟨S²⟩ is 1.26, against 0.75 for a pure doublet), which makes B2GP-PLYP-D3(BJ) less sure."]}, "run_times": ["ωB97X-D3(BJ) relaxations of a neutral species, with its vibrations, and its single points in four functionals and with spin–orbit coupling, and its ions at that structure, its Hartree–Fock orbitals and its dipole in small fields, in PySCF (5 atoms): 1,633 s on 8 vCPUs (AMD EPYC).", "a repeat of a neutral's Hartree–Fock orbitals, in PySCF (5 atoms): 14 s on 16 vCPUs (AMD EPYC).", "ωB97X-D3(BJ) single points of a neutral and its cation, with the neutral's Hartree–Fock orbitals and G0W0 levels, in PySCF (5 atoms): 67 s on 8 vCPUs (Intel Xeon)."]}